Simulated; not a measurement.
{"step": "Mo(CH3NCH2)(N(CH3)2)* → Mo(N(CH3)2)* + CH3NCH2*", "face": "tetragonal MoSi₂(110)", "about": "Part of a network of reactions for the thermal atomic layer deposition of MoSi2 on itself. The slab was cut from the crystal at rev-vdW-DF2's lattice (a = 3.215, c = 7.867 Å), and is 6.8 Å thick, with its lowest 50% of atoms held and Mo and Si outermost. In rev-vdW-DF2 its surface energy is 8% above that of the lowest face that was tried, (112), at chemical potentials midway between those of the film's equilibria with its two neighbouring solids. In rev-vdW-DF2's tests of this slab with Cl, CO and an adatom, a finer k-mesh than the energies' moved an energy of adsorption by up to 0.005 eV (0.2%), a wider cell (where the site was the same) by 0.007 eV (0.3%), and more held layers by 0.04 eV (2.1%), where the percentages are of those energies' mean size. The film is taken to be this form of the crystal, though it may grow in another, or be amorphous.", "method": "Plane-wave PAW DFT in our DFT code. rev-vdW-DF2 made the structures and vibrations, from starts that learned potentials proposed, and r²SCAN+rVV10, optB88-vdW and RPBE are single points on those structures. optB88-vdW is close kin to rev-vdW-DF2, so their agreement shows little, and RPBE has no dispersion, so it binds large fragments too weakly. A star marks what is adsorbed. Each fragment is alone in its cell on a clean face, where a film that grows is crowded and rough. Energies are electronic, with no zero-point energy unless they say so. The slab is Mo28Si56, with its lowest 42 atoms held, in a cell of 1.25 nm² by 25 Å, with a dipole correction. Its k-mesh is 2×2 shifted for structures and 3×3 for energies, which are extrapolated from a Gaussian smearing of 0.2 eV. Each energy had a search for lower electronic states. rev-vdW-DF2's also tested for a magnet, and the other methods have spin only where it found one. Wavenumbers are with the slab held still, so by the reduced mass the stretch of a bond to one of its atoms is too low, by up to about half where that atom is much the lighter. Reactants and products are each at their lowest found, and apart, from runs that aren't among those timed here. Atoms count as bonded within 1.22 times the sum of their covalent radii plus 0.1 Å, and hollows of different stacking aren't told apart.", "search": "The learned potential PET-MAD began 18 scans and 40 guesses with the bonds half made, and refined the lowest, which it also tried at 24 other places. Another learned potential climbed from 32 copies of the lowest tops. DFT tried 3 of the lowest paths, and a lower one may exist. Moves between sites and conformers are taken to be faster than the step. One calculator jumped between all these structures, which is the likely cause of any warning on its trajectory's energy.", "known_errors": ["Against 15 barriers of small molecules on Ru, Rh, Ir and NiAl, derived from measurements (three are those of functionals that match molecular beams, one of them RPBE), the mean absolute error was 0.41 eV (46% of the mean size) in rev-vdW-DF2, 0.50 (55%) in r²SCAN+rVV10, 0.35 (39%) in optB88-vdW and 0.16 (18%) in RPBE. On average rev-vdW-DF2 put the 7 from the gas 0.56 eV (77%) too low, the 5 splittings on the surface 0.29 eV (31%) too low and the 3 recombinations 0.28 eV (22%) too high. In rev-vdW-DF2, 29 differences between them of over 0.2 eV (0.87 on average) were 58% off, and 86% had the right sign. So rev-vdW-DF2 missed our pass mark (0.2 eV and 25%, with differences under 50% off and 85% right in sign). RPBE met it. Trends between faces are barely tested. No measured case had a halogen, a precursor or a large ligand, or was on Mo or a silicide.", "In all 26 whole reactions that were checked against tabulated enthalpies (of metal halides, carbonyls and RuO₄), all four methods put the way from the gaseous precursor to the film too far uphill, by a mean 1.6 to 1.9 eV a molecule (47% to 57% of the mean size). Their spread doesn't show this error, and how it's shared among the steps is unknown.", "A random 162 steps were searched again on PET-MAD alone, about three times as hard and from another seed. In rev-vdW-DF2 its top was over 0.1 eV lower (about 14% of a typical barrier) in 24, and that much higher in 11. Only 10 of the lower ones were converged saddles that lead to the products, and those were at most 0.5 eV lower.", "As a test of the program alone, VASP made r²SCAN+rVV10 single points on the same structures for 1099 steps of smaller fragments without spin. Its barriers differed from our DFT code's by a mean 0.004 eV (0.6% of their mean size), and by at most 0.03."], "outcome": "The top is a saddle that was converged on DFT's forces, with a negative curvature along its mode. DFT relaxations from its two sides gave the structures before and after it. Those could stop at 0.05 eV/Å, so either may be a shelf and no true minimum.", "top_above_the_reactants_eV": {"rev-vdW-DF2": 1.54, "r²SCAN+rVV10": 1.62, "optB88-vdW": 1.46, "RPBE": 1.29, "range": "0.33 eV, 22% of their mean size (0.16 eV without RPBE)"}, "reaction_energy_eV": {"rev-vdW-DF2": 0.62, "r²SCAN+rVV10": 0.57, "optB88-vdW": 0.6, "RPBE": 0.32, "range": "0.30 eV, 57% of their mean size (0.05 eV without RPBE)", "signs": "agree"}, "rates": {"about": "By transition-state theory, at kT/h over the highest in free energy of the top and the two sides, with no tunnelling, diffusion or count of equivalent paths. Where two fragments meet, a constant is per site, and is to be multiplied by both coverages. The adsorbate's atoms vibrate harmonically on a rigid slab, with imaginary modes and those under 50 cm⁻¹ raised to that, which understates the entropy of what is loosely bound.", "°C": [200, 300, 400], "forward": {"rev-vdW-DF2_zero_point_change_to_the_top_eV": -0.03, "rev-vdW-DF2_prefactor_over_the_top_at_300_°C_per_s": "2.5e+13", "log10_rate_constant_per_s": {"rev-vdW-DF2": [-2.7, 0.1, 2.1], "r²SCAN+rVV10": [-3.6, -0.6, 1.5], "optB88-vdW": [-1.9, 0.8, 2.7], "RPBE": [-0.1, 2.3, 4.0], "range": [3.5, 2.9, 2.5], "range_without_RPBE": [1.7, 1.4, 1.2]}}, "backward": {"rev-vdW-DF2_zero_point_change_to_the_top_eV": -0.01, "rev-vdW-DF2_prefactor_over_the_top_at_300_°C_per_s": "3.4e+12", "log10_rate_constant_per_s": {"rev-vdW-DF2": [2.9, 4.6, 5.8], "r²SCAN+rVV10": [1.4, 3.4, 4.8], "optB88-vdW": [3.4, 5.0, 6.2], "RPBE": [2.3, 4.1, 5.4], "range": [2.0, 1.6, 1.4], "range_without_RPBE": [2.0, 1.6, 1.4]}}}, "in_rev-vdW-DF2": {"apart": {"Mo(CH3NCH2)(N(CH3)2)*": "Mo to 2 Mo and 2 Si; N to 1 Mo (×2)", "Mo(N(CH3)2)*": "Mo to 1 Mo and 3 Si", "CH3NCH2*": "C to 1 Mo and 1 Si; N to 1 Mo and 1 Si"}, "along_the_path": {"before": {"eV_against_the_top_on_the_structures_mesh": -0.19, "parting_Mo1–N5_Å": 2.31, "bonded": "Mo to 2 Mo and 2 Si; C to 1 Si; N to 1 Mo and 1 Si"}, "top": {"eV_against_the_top_on_the_structures_mesh": 0.0, "parting_Mo1–N5_Å": 3.06, "bonded": "Mo to 2 Mo and 2 Si; C to 1 Si; N to 1 Mo and 1 Si"}, "after": {"eV_against_the_top_on_the_structures_mesh": -0.5, "parting_Mo1–N5_Å": 3.8, "bonded": "Mo to 1 Mo and 3 Si; C to 1 Si; N to 1 Mo and 1 Si"}}, "at_the_top": {"bonds_to_the_slab_Å": {"Mo1–Si(s)": [2.35, 2.53], "Mo1–Mo(s)": [2.43, 3.41], "C2–Si(s)": [1.94], "N5–Si(s)": [2.01], "N5–Mo(s)": [2.21]}, "own_bonds_Å": {"C2–N5": 1.47, "N5–C6": 1.47, "Mo1–N14": 1.97, "C10–N14": 1.45, "N14–C15": 1.45}, "bader_charge_e": -1.15, "bader_charges_e": {"Mo1": 0.47, "C2": -0.28, "N5": -1.26, "C6": 0.3, "C10": 0.33, "N14": -1.07, "C15": 0.34}, "work_function_eV": {"clean": 4.45, "with_it": 3.73}, "d_band_centre_of_the_bonded_atoms_when_clean_eV": -0.11, "largest_move_of_a_slab_atom_Å": 0.37, "wavenumbers_cm-1": "31 47 61 90 129 133 175 176 186 204 217 235 249 285 305 315 326 393 531 602 738 891 925 1027 1045 1065 1068 1093 1104 1134 1145 1185 1222 1377 1381 1397 1398 1405 1409 1422 1426 1433 1442 2840 2853 2855 2860 2901 2904 2909 2921 2956 2978 3022", "structure_Å": "Mo1 0.00 0.00 1.80; C2 -3.12 2.02 1.99; H3 -3.10 1.14 2.67; H4 -3.70 2.83 2.47; N5 -1.78 2.49 1.66; C6 -0.99 2.91 2.83; H7 -1.01 2.12 3.62; H8 -1.42 3.83 3.26; H9 0.05 3.11 2.55; C10 0.20 -1.79 4.08; H11 -0.86 -1.82 3.75; H12 0.21 -1.57 5.17; H13 0.62 -2.81 3.94; N14 0.95 -0.81 3.33; C15 2.35 -0.77 3.69; H16 2.87 0.02 3.14; H17 2.84 -1.74 3.45; H18 2.47 -0.59 4.78; Si(s) -1.15 1.44 0.07; Si(s) -0.26 -1.48 -0.01; Mo(s) -2.74 -0.74 -0.09; Mo(s) 1.39 0.81 -0.02; Si(s) -3.84 1.63 0.23; Mo(s) -1.87 3.89 -0.05"}}, "doubts": ["Some of these results are doubtful; see the notes after them."], "notes_on_the_results": {"doubts": ["On a rigid slab the saddle has no imaginary mode, so its lowest one is left out of the rates."]}, "run_times": ["a search for a fragment's poses with the learned potential PET-MAD (102 atoms): 876 s on 16 vCPUs (Intel Xeon).", "a search for a step's saddles with the learned potential PET-MAD (102 atoms): 2,527 s on 16 vCPUs (Intel Xeon).", "rev-vdW-DF2 search for a saddle and its ends in our DFT code, with the learned potential PET-MAD choosing the steps, 2 runs (102 atoms): 736 to 1,292 s each on 16 vCPUs (AMD EPYC).", "rev-vdW-DF2 relaxation of a slab in our DFT code (84 atoms): 23 s on 16 vCPUs (AMD EPYC).", "rev-vdW-DF2 single point on a slab in our DFT code, with a search for lower electronic states, 3 runs (84 to 102 atoms): 23 to 390 s each on 16 vCPUs (AMD EPYC).", "r²SCAN+rVV10 single point on a slab in our DFT code, with a search for lower electronic states, 2 runs (84 to 102 atoms): 89 to 259 s each on 16 vCPUs (AMD EPYC, Intel Xeon).", "optB88-vdW single point on a slab in our DFT code, with a search for lower electronic states, 2 runs (84 to 102 atoms): 34 to 49 s each on 16 vCPUs (AMD EPYC).", "RPBE single point on a slab in our DFT code, with a search for lower electronic states, 2 runs (84 to 102 atoms): 37 to 50 s each on 16 vCPUs (AMD EPYC).", "searches for saddles and their ends with a learned potential, and not DFT (102 atoms): 37 s on one shared H100.", "rev-vdW-DF2 force constants of an adsorbate by finite differences in our DFT code, 3 runs (102 atoms): 540 to 1,366 s each on 16 vCPUs (AMD EPYC, Intel Xeon)."]}